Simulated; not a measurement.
{"formula": "Pd6SbAs2", "space_group": "C2/m", "property": "Mössbauer parameters", "of": {"nucleus": "121Sb"}, "method": {"name": "r²SCAN", "program": "dft", "known_error": "In our tests its isomer shifts missed 16 measured ones by 0.5 mm/s on average, and its quadrupole couplings missed 83 measured ones of various elements, three of them Sb's, by 10% in the median."}, "notes": ["The parameters are for atoms at rest. Velocities are for the γ ray of 37.13 keV. The coupling is eQVzz, for the ground level's tabulated quadrupole moment Q of −543 mb (Stone, IAEA, INDC(NDS)-0833, 2021).", "The isomer shift is against InSb, from the density at the nucleus by a straight line that is fitted to the measured shifts of 16 sites. In our tests that line put InSb itself at +0.47 mm/s, and not at zero. How well it ranks similar crystals hasn't been tested.", "Spin–orbit coupling is left out, which can move the gradients at and beside Sb. In our tests it moved some heavy elements' by next to nothing, and Bi's in Bi₂Se₃ by over half."], "caution": "The crystal's structure or ground state is in some doubt; see the notes after the results.", "structure": {"cell": {"a": 10.221, "b": 3.663, "c": 8.062, "beta": 101.75}, "sites": [["Pd", "4i", -0.0176, 0, 0.3266], ["Pd", "4i", 0.3207, 0, 0.7288], ["Pd", "4i", 0.3363, 0, 0.0887], ["Sb", "2a", 0, 0, 0], ["As", "4i", 0.3465, 0, 0.4191]], "relaxed_in": "r²SCAN", "starting_structure": "a calculated one from the Alexandria database"}, "values": {"sites": {"Sb": {"isomer_shift_mm_per_s": 0.97, "quadrupole_coupling_mm_per_s": 5.84, "Vzz_1e21_V_per_m2": -13.3, "asymmetry": 0.42, "Vzz_axis": "at 32° to its shortest bond (to Pd)"}}}, "ground_state": {"method": "r²SCAN", "program": "dft", "energy_above_hull_meV_per_atom": 101, "magnetic_order": "none"}, "notes_on_the_results": {"notes": ["By Löwdin's projections, Sb's valence shell holds 1.58 s and 3.30 p electrons, of which the p orbital along the axis of Vzz holds 1.15 electrons, and the two across it 1.07 each on average. These counts move charge from anions to cations, so they compare only between sites with like neighbours, and to about 0.03 electron. In our tests an imbalance of under 0.2 electron followed the gradient poorly. In a few test crystals an s electron was worth about −19 mm/s of shift, and a p electron +1.", "The remaining notes are on the crystal's structure and ground state.", "The crystal's relaxation moved far from the starting structure."]}, "run_times": {"this_property": ["r²SCAN single point with electric field gradients, 2 runs (9 atoms): 40 s (1,296 k-points) and 63 s (2,880 k-points) on 16 vCPUs (Intel Xeon).", "r²SCAN single point (9 atoms, 648 k-points): 33 s on 16 vCPUs (Intel Xeon).", "Together these used 36 vCPU-minutes."]}}